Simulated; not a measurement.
{"formula": "FeF3", "space_group": "Fd-3m", "property": "magnetic ground state among collinear orders", "method": {"name": "r²SCAN+U (U = 2.5 eV on Fe)", "program": "dft", "known_error": "On oxides and halides with a U in our tests, it told rightly whether a magnet has a net moment or is an antiferromagnet in 158 of 184, missed measured ordered moments by 0.3 μB on average, and gave an order to 10 of 11 that really have none. Its competing phases and elements may have used one too. Put on one zero, their energies agreed within 0.13 meV per atom in nine of ten, but about one magnetic run in fifty ended in another state."}, "notes": ["The moments are spins alone, and a site's is that within a sphere whose radius is about 0.4 of its atom's shortest bond.", "A real form can lie above another if it is made at high pressure or temperature. DFT can also misrank two forms, as r²SCAN puts rutile above anatase, and hcp Co above bcc.", "In our tests on five chlorides and bromides, the gap in r²SCAN with a U was up to 1.5 eV too narrow. We have tested no fluoride, whose gap may be several eV too narrow."], "caution": "Some of these results are doubtful; see the notes after them.", "values": {"magnetic_order": "antiferromagnetic", "kind_of_order_is_decided_in_this_method": true, "net_moment_μB_per_formula_unit": 0.0, "site_moments_μB": {"Fe": [4.1, -4.1], "F": [0.16, -0.16, 0.0]}, "list_of_orders": [{"order": "spins opposed in 2/3 of the Fe–Fe pairs at 3.67 Å and 2/3 at 6.35 Å", "energy_meV_per_magnetic_atom": -82}, {"order": "the ground state's order (spins opposed in 2/3 of the Fe–Fe pairs at 3.67 Å and 1/3 at 6.35 Å)", "energy_meV_per_magnetic_atom": -82}, {"order": "spins opposed in half of the Fe–Fe pairs at 3.67 Å and half at 6.35 Å", "energy_meV_per_magnetic_atom": -62}, {"order": "spins opposed in 1/3 of the Fe–Fe pairs at 3.67 Å and 2/3 at 6.35 Å", "energy_meV_per_magnetic_atom": -43}, {"order": "parallel spins", "energy_meV_per_magnetic_atom": 0}]}, "structure": {"origin_choice": 2, "cell": {"a": 10.363}, "sites": [["Fe", "16c", 0, 0, 0], ["F", "48f", 0.3106, 0.125, 0.125]], "relaxed_in": "r²SCAN+U (U = 2.5 eV on Fe)", "starting_structure": "a measured one from the Crystallography Open Database"}, "measured": ["The measured magnetic order is antiferromagnetic, in an all-in/all-out pattern, by neutron diffraction, at low temperature (quoted by Sadeghi et al., arXiv:1407.0849, 2014).", "The measured ordered moment of its Fe atoms is 3.32 μB, by neutron scattering (quoted by Sadeghi et al., arXiv:1407.0849, 2014).", "A real order can be non-collinear, or repeat over a longer distance than any of the few arrangements that are calculated.", "An ordered moment that is measured by neutrons includes the orbital part, and in an antiferromagnet is lowered by zero-point fluctuations of the spins, while a calculated one is the spin within a sphere."], "ground_state": {"method": "r²SCAN+U", "program": "dft", "energy_above_hull_meV_per_atom": 31}, "notes_on_the_results": {"notes": ["By their coarse meshes of k-points, the list's energies can be several meV off.", "The crystal lies 31 meV per atom above another structure of this formula, a measured one (COD 1000476) in space group R-3c.", "Spins are opposed in 2/3 of the Fe–Fe pairs at 3.66 Å. The pairs that F bridges at over 140° are Fe–F–Fe at 3.66 Å (142°), 2/3 opposed.", "This is the lowest state found from six collinear starts. The list's distances and energies, per Fe, are from rougher runs with fewer k-points, on the structure relaxed from parallel spins. With the two compared states relaxed and with the full k-points, this state lies 84 meV per Fe below parallel spins. The order that is lowest in the list has no final run to set against this one, so the pattern of the opposed spins is in doubt. The list leaves out the state without moments, which lies at +3409.", "In its magnetic order, a distortion shifts atoms by up to 0.01 Å, which is averaged out in the structure that is given."]}}